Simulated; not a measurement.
{"formula": "CsTlSnSe3", "space_group": "C2/m", "property": "orbital make-up of the electronic states", "method": {"name": "r²SCAN+rVV10, with Löwdin's projections of the states", "program": "our DFT code", "known_error": "In our tests on 61 crystals, our DFT code and VASP agreed within 0.05 eV on a centre and 1 point on a share nine times in ten, but another choice of orbitals often changes a share by 10 to 60% of itself, and typically moves a centre by 0.1 eV, or by 0.3 for an early metal's d and 0.7 for a metal's p."}, "notes": ["Our DFT code projects the states on free atoms' orbitals, made orthogonal by Löwdin's method, and our own script averages over energy, so counts and shares are approximate.", "A shell's centre is the mean energy of the middle 80% of its filled states, over all its element's atoms, and its marks are the means around their 10% and 90% points. Its count includes its share of the bonds, so a formally empty shell has one too.", "Energies are from the valence-band top, and states are counted down to −17 eV. A shell may have gaps between its marks, so its centre is a mean and needn't be a level. Weight in a distant band can pull a mark far out, and the centre too.", "The shares of the highest filled and the lowest empty state are means over any states that are degenerate with them. Those within 0.3 eV can differ, since a flatter band nearby can outweigh that state.", "The rest of the states lies in shells that aren't named, such as most elements' outer s, or in no orbital, as between the atoms. Most metals' empty p shells aren't projected on, so their neighbours' counts and shares take in part of that weight.", "The empty d shell of Cs isn't projected on, so the other atoms' shares take in part of that weight.", "These states are calculated without spin–orbit coupling, which would split Cs 5p, Se 4p, Sn 5p and Tl 6p.", "The remaining notes are on the crystal's structure and ground state.", "The gap in r²SCAN+rVV10 is typically 20 to 30% too narrow, by our tests."], "structure": {"cell": {"a": 13.89, "b": 7.193, "c": 10.259, "beta": 124.8}, "sites": [["Cs", "4i", 0.1988, 0, 0.8346], ["Tl", "4i", 0.3983, 0, 0.6075], ["Sn", "4i", 0.1241, 0, 0.1986], ["Se", "4g", 0, 0.2649, 0], ["Se", "4i", 0.1186, 0, 0.4354], ["Se", "4i", 0.3264, 0, 0.2625]], "relaxed_in": "r²SCAN+rVV10", "starting_structure": "a calculated one, made by putting other elements into a structure from the Materials Project or the Crystallography Open Database and relaxing it with the learned potential PET-OMat"}, "values": {"filled_shells": {"Cs 5p": {"electrons_per_atom": 6.0, "centre_eV": -7.86, "lower_mark_eV": -8.0, "upper_mark_eV": -7.7}, "Tl 6s": {"electrons_per_atom": 1.9, "centre_eV": -4.07, "lower_mark_eV": -5.0, "upper_mark_eV": -0.4}, "Tl 6p": {"electrons_per_atom": 1.0, "centre_eV": null, "lower_mark_eV": null, "upper_mark_eV": -0.5}, "Sn 5s": {"electrons_per_atom": 1.2, "centre_eV": -7.71, "lower_mark_eV": -13.2, "upper_mark_eV": -5.6}, "Sn 5p": {"electrons_per_atom": 2.1, "centre_eV": null, "lower_mark_eV": null, "upper_mark_eV": -1.9}, "Se 4p": {"electrons_per_atom": 4.6, "centre_eV": -1.57, "lower_mark_eV": -4.6, "upper_mark_eV": -0.4}}, "shares_within_0.3_eV_of_the_valence_band_top_percent": {"Se 4p": 77, "Tl 6s": 15, "Tl 6p": 4, "Sn 5p": 1, "the rest": 3}, "shares_within_0.3_eV_of_the_conduction_band_bottom_percent": {"Se 4p": 45, "Sn 5s": 29, "Tl 6p": 13, "Sn 5p": 4, "Tl 6s": 1, "the rest": 8}, "shares_of_the_highest_filled_state_percent": {"Se 4p": 74, "Tl 6s": 19, "Tl 6p": 4, "Sn 5p": 1, "the rest": 3}, "shares_of_the_lowest_empty_state_percent": {"Se 4p": 44, "Sn 5s": 29, "Tl 6p": 14, "Sn 5p": 4, "the rest": 9}}, "ground_state": {"method": "r²SCAN+rVV10", "program": "our DFT code", "energy_above_hull_meV_per_atom": 5, "magnetic_order": "none"}, "notes_on_the_results": {"notes": ["Part of Tl 6p lies far down, among the s bands, which pull its lower mark down to −12.1 eV, and can pull its centre too, which comes out at −3.05 eV, so neither is given as a value.", "Part of Sn 5p lies far down, among the s bands, which pull its lower mark down to −12.2 eV, and can pull its centre too, which comes out at −4.86 eV, so neither is given as a value.", "The highest energy at which Cs 5p holds most of the states is −7.69 eV, and the next band begins 0.90 eV above that."]}, "run_times": {"this_property": ["Our DFT code, r²SCAN+rVV10 single point with density of states (12 atoms, 4×4×4 k-mesh, 9×9×9 k-mesh for the density of states): 76 s on 16 vCPUs (Intel Xeon)."]}}